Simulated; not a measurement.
{"formula": "C16H10N4O8Zn2", "space_group": "P2_1/c", "property": "effective masses", "method": {"name": "r²SCAN+rVV10 without spin–orbit coupling or phonons, as the bare bands' conductivity masses, averaged over each edge's carriers at 300 K", "program": "The DFT code and BoltzTraP2 26.3.1"}, "notes": ["A carrier's mass is the harmonic mean over directions.", "The distance to the next band is the least at one k-point, among the states within 0.1 eV of the edge.", "Values are capped at 50 mₑ. A heavier mass is only rough, and the interpolation's noise can make it far too light.", "The remaining notes are on the crystal's structure and ground state.", "The gap in r²SCAN+rVV10 is typically 20 to 30% too narrow, by our tests."], "caution": "Some of these results are doubtful; see the notes after them.", "structure": {"cell": {"a": 11.819, "b": 8.272, "c": 8.983, "beta": 102.09}, "sites": [["Zn", "4e", 0.1228, 0.0537, 0.1276], ["C", "4e", 0.0661, 0.192, 0.8243], ["C", "4e", 0.17, 0.213, 0.4169], ["C", "4e", 0.197, 0.7092, 0.0703], ["C", "4e", 0.3141, 0.6728, 0.7557], ["C", "4e", 0.3427, 0.6663, 0.2655], ["C", "4e", 0.4244, 0.5802, 0.3808], ["C", "4e", 0.4248, 0.0888, 0.8904], ["C", "4e", 0.5014, 0.6671, 0.4922], ["O", "4e", 0.0224, 0.2409, 0.6947], ["O", "4e", 0.0344, 0.0719, 0.893], ["O", "4e", 0.2033, 0.0936, 0.3523], ["O", "4e", 0.2127, 0.2425, 0.0504], ["N", "4e", 0.2228, 0.6477, 0.6357], ["N", "4e", 0.2673, 0.5946, 0.1455], ["H", "4e", 0.1298, 0.6864, -0.029], ["H", "4e", 0.2641, 0.0242, 0.6154], ["H", "4e", 0.35, 0.5753, 0.8294], ["H", "4e", 0.3664, 0.1606, 0.8065], ["H", "4e", 0.5034, 0.7021, -0.0132]], "relaxed_in": "r²SCAN+rVV10", "starting_structure": "a measured one from the Crystallography Open Database"}, "values": {"electron_mass_mₑ": 11, "electron_masses_by_direction_mₑ": {"at 2° from c": 4.4, "along b": 44, "at 2° from the normal to the bc plane": "over 50"}, "electron_density_of_states_mass_mₑ": 11, "effective_density_of_conduction_states_at_300_K_per_cm3": 8.5e+20, "conduction_bottom_at": "Γ", "distance_to_the_next_conduction_band_eV": 0.0, "hole_mass_mₑ": 3.7, "hole_masses_by_direction_mₑ": {"along c": 1.8, "along b": 4.1, "normal to the bc plane": "over 50"}, "hole_density_of_states_mass_mₑ": 3.9, "effective_density_of_valence_states_at_300_K_per_cm3": 1.9e+20, "valence_top_at": "Γ", "distance_to_the_next_valence_band_eV": 0.08}, "ground_state": {"method": "r²SCAN+rVV10", "program": "dft", "energy_above_hull_meV_per_atom": 170, "magnetic_order": "none"}, "notes_on_the_results": {"notes": ["Electrons, whose edge lies at Γ: 4.40 mₑ at 2° from c, 44.2 along b and 51 at 2° from the normal to the bc plane, with a harmonic mean of 11.1. Their density-of-states mass, with all bands and valleys, is 10.5 mₑ. At the edge's own wavevector, the next band lies 0.05 eV higher. Among the states within 0.1 eV of the edge, that vertical distance falls to zero.", "Holes, whose edge lies at Γ: 1.77 mₑ along c, 4.13 along b and 140 normal to the bc plane, with a harmonic mean of 3.69. Their density-of-states mass, with all bands and valleys, is 3.87 mₑ. At the edge's own wavevector, the next band lies 0.35 eV lower. Among the states within 0.1 eV of the edge, that vertical distance falls to about 0.08 eV.", "The remaining notes are on the crystal's structure and ground state.", "Its volume ends 7% smaller and its cell's a ends 9% shorter than in the measured structure from which it began."], "on_the_method": {"known_error": "We have no test on bands as narrow as its electrons' and holes', whose masses depend strongly on the functional, and whose real carriers often hop as small polarons."}}, "run_times": {"this_property": ["r²SCAN+rVV10 single point with band energies, 5 runs (80 atoms, 12 k-points): from 21 s (bands at 22 k-points) to 1.8 min (bands at 320 k-points) on 16 vCPUs (AMD EPYC), summing to 6.0 min.", "BoltzTraP2, band interpolation and Boltzmann transport (80 atoms, 6 bands, 283 irreducible k-points): 3 s on 4 vCPUs (Intel Xeon).", "Together these used 97 vCPU-minutes."]}}